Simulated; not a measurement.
{"series": "Exchange of hydroxide, oxide or water for C₉H₇NO, to give Si(IV) with 1 × 8-hydroxyquinolinate, at a net charge of q", "what_changes": "the net charge q, by protons", "about": "These values are gathered from the members' own records, and the series may have further members that aren't given here. A pair of members is compared in the methods that have both. The methods disagree on it if two put it in opposite orders, each by more than any stated margin, and it's otherwise too close to tell if one is within that margin. Signs are counted likewise. A percentage is null where the mean size is within the margin. Agreement between methods doesn't show that they're right.", "quantities": [{"quantity": "log₁₀ K of exchange, with 12 outer waters", "methods_and_checks": ["Single points in def2-TZVPD and SMD water, with any CCSD(T) in a local approximation (DLPNO) and near its basis limit, on B3LYP-D4's structures and vibrations of the lowest forms that a learned potential proposed, at 25 °C. Any CCSD(T) has ωB97M-V's outer waters. All methods share their arrangements, which scatter by about 6 kJ/mol a solute, so small differences between members may be chance. We found too few measured constants of this sort to check it. As a rough guide, this is the check of our binding constants. Against 553 binding constants that were measured, or follow from measured constants, ωB97M-V's values with 12 outer waters were 2.5 powers of ten off on average (50% of their mean size), with a mean error of +1.8."], "members": [{"member": "q = 0", "note": "[Si(OH)₄] + C₉H₇NO ⇌ [Si(C₉H₆NO)(OH)₃] + H₂O.", "ωB97M-V": -2.2, "PBE0-D3(BJ)": -3.4, "r²SCAN-D4": -3.2, "CCSD(T)": -2.1}, {"member": "q = −1", "note": "[SiO(OH)₃]⁻ + C₉H₇NO ⇌ [Si(C₉H₆NO)(OH)₄]⁻.", "ωB97M-V": -1.7, "PBE0-D3(BJ)": -3.6, "r²SCAN-D4": -3.2, "CCSD(T)": -1.9}, {"member": "q = −2", "note": "[SiO₂(OH)₂]²⁻ + C₉H₇NO ⇌ [SiO₂(C₉H₆NO)(OH)]²⁻ + H₂O.", "ωB97M-V": 2.3, "PBE0-D3(BJ)": 1.2, "r²SCAN-D4": 1.1, "CCSD(T)": 2.4}], "agreement": {"margin": 0.5, "all methods": {"on_each_member's_sign": {"agree": 3, "disagree": 0}, "on_each_pair's_order": {"agree": 2, "disagree": 0, "too_close_to_tell": 1}}, "PBE0-D3(BJ) against ωB97M-V": {"on_each_member's_sign": {"agree": 3, "disagree": 0}, "on_each_pair's_order": {"agree": 2, "disagree": 0, "too_close_to_tell": 1}, "mean_difference": -1.4, "mean_absolute_difference_as_percent_of_the_mean_size": 67.7, "mean_absolute_difference_in_changes_between_members_as_percent_of_their_mean_size": 17.8}, "r²SCAN-D4 against ωB97M-V": {"on_each_member's_sign": {"agree": 3, "disagree": 0}, "on_each_pair's_order": {"agree": 2, "disagree": 0, "too_close_to_tell": 1}, "mean_difference": -1.23, "mean_absolute_difference_as_percent_of_the_mean_size": 59.7, "mean_absolute_difference_in_changes_between_members_as_percent_of_their_mean_size": 11.1}, "CCSD(T) against ωB97M-V": {"on_each_member's_sign": {"agree": 3, "disagree": 0}, "on_each_pair's_order": {"agree": 2, "disagree": 0, "too_close_to_tell": 1}, "mean_difference": 0.0, "mean_absolute_difference_as_percent_of_the_mean_size": 6.5, "mean_absolute_difference_in_changes_between_members_as_percent_of_their_mean_size": 6.7}}}, {"quantity": "log₁₀ K of exchange, with no outer waters", "methods_and_checks": ["Single points in def2-TZVPD and SMD water, with any CCSD(T) in a local approximation (DLPNO) and near its basis limit, on B3LYP-D4's structures and vibrations of the lowest forms that a learned potential proposed, at 25 °C. Each species' form was chosen by ωB97M-V, allowing for outer waters, and so needn't be its lowest without them, or in another method. We found too few measured constants of this sort to check it. As a rough guide, this is the check of our binding constants. Against 553 binding constants that were measured, or follow from measured constants, ωB97M-V's values with no outer waters were 9.3 powers of ten off on average (185% of their mean size), with a mean error of +9.3."], "members": [{"member": "q = 0", "note": "[Si(OH)₄] + C₉H₇NO ⇌ [Si(C₉H₆NO)(OH)₃] + H₂O.", "ωB97M-V": -3.4, "PBE0-D3(BJ)": -3.3, "r²SCAN-D4": -3.5, "LC-ωPBE-D3(BJ)": -2.4, "CCSD(T)": -3.3}, {"member": "q = −1", "note": "[SiO(OH)₃]⁻ + C₉H₇NO ⇌ [Si(C₉H₆NO)(OH)₄]⁻.", "ωB97M-V": -3.9, "PBE0-D3(BJ)": -4.5, "r²SCAN-D4": -3.5, "LC-ωPBE-D3(BJ)": -4.4, "CCSD(T)": -4.2}, {"member": "q = −2", "note": "[SiO₂(OH)₂]²⁻ + C₉H₇NO ⇌ [SiO₂(C₉H₆NO)(OH)]²⁻ + H₂O.", "ωB97M-V": -2.5, "PBE0-D3(BJ)": -2.6, "r²SCAN-D4": -2.1, "LC-ωPBE-D3(BJ)": -2.7, "CCSD(T)": -2.4}], "agreement": {"margin": 0.5, "all methods": {"on_each_member's_sign": {"agree": 3, "disagree": 0}, "on_each_pair's_order": {"agree": 1, "disagree": 0, "too_close_to_tell": 2}}, "PBE0-D3(BJ) against ωB97M-V": {"on_each_member's_sign": {"agree": 3, "disagree": 0}, "on_each_pair's_order": {"agree": 2, "disagree": 0, "too_close_to_tell": 1}, "mean_difference": -0.2, "mean_absolute_difference_as_percent_of_the_mean_size": 8.2, "mean_absolute_difference_in_changes_between_members_as_percent_of_their_mean_size": 50.0}, "r²SCAN-D4 against ωB97M-V": {"on_each_member's_sign": {"agree": 3, "disagree": 0}, "on_each_pair's_order": {"agree": 2, "disagree": 0, "too_close_to_tell": 1}, "mean_difference": 0.233, "mean_absolute_difference_as_percent_of_the_mean_size": 9.2, "mean_absolute_difference_in_changes_between_members_as_percent_of_their_mean_size": 35.7}, "LC-ωPBE-D3(BJ) against ωB97M-V": {"on_each_member's_sign": {"agree": 3, "disagree": 0}, "on_each_pair's_order": {"agree": 1, "disagree": 0, "too_close_to_tell": 2}, "mean_difference": 0.1, "mean_absolute_difference_as_percent_of_the_mean_size": 17.3, "mean_absolute_difference_in_changes_between_members_as_percent_of_their_mean_size": 107.1}, "CCSD(T) against ωB97M-V": {"on_each_member's_sign": {"agree": 3, "disagree": 0}, "on_each_pair's_order": {"agree": 2, "disagree": 0, "too_close_to_tell": 1}, "mean_difference": -0.0333, "mean_absolute_difference_as_percent_of_the_mean_size": 5.1, "mean_absolute_difference_in_changes_between_members_as_percent_of_their_mean_size": 28.6}}}, {"quantity": "the product's shortest bond from the centre to that ligand, in Å", "methods_and_checks": ["B3LYP-D4 in C-PCM water, with no outer waters. Each species' form was chosen by ωB97M-V, allowing for outer waters, and so needn't be its lowest without them, or in another method."], "members": [{"member": "q = 0", "note": "In [Si(C₉H₆NO)(OH)₃].", "B3LYP-D4": 1.728}, {"member": "q = −1", "note": "In [Si(C₉H₆NO)(OH)₄]⁻.", "B3LYP-D4": 1.81}, {"member": "q = −2", "note": "In [SiO₂(C₉H₆NO)(OH)]²⁻.", "B3LYP-D4": 1.747}]}]}